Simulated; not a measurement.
{"formula": "Na4Bi3MnSe8", "space_group": "R-3m", "property": "magnetic ground state among collinear orders", "method": {"name": "r²SCAN+rVV10", "program": "dft", "known_error": "On metals of V to Ni other than oxides and halides in our tests, it told rightly whether a magnet has a net moment or is an antiferromagnet in 82 of 96, made strong magnets' net moments 14% too large on average, and gave moments to 13 of 22 that have no magnetic order. Its competing phases and elements may have used any of our builds. Put on one zero, their energies agreed within 0.13 meV per atom in nine of ten, but about one magnetic run in fifty ended in another state."}, "notes": ["The moments are spins alone, and a site's is that within a sphere whose radius is about 0.4 of its atom's shortest bond.", "A label such as Se2 counts that element's sites, in the structure's order.", "The values with spin–orbit coupling rest on a further run, with no atom moved and the spins started along c. All the others leave it out.", "The polarisation is averaged over about 0.1 eV.", "Without a U, r²SCAN+rVV10 can turn an insulating sulfide or selenide with moments into a metal, as r²SCAN did GaV₄S₈ in our tests, though most such metals had no gap in HSE06 either.", "r²SCAN+rVV10 can give a metal moments that are too large, or that the real one lacks, and can choose the wrong order."], "caution": "Some of these results are doubtful; see the notes after them.", "values": {"magnetic_order": "ferromagnetic", "kind_of_order_is_decided_in_this_method": true, "net_moment_μB_per_formula_unit": 4.0, "magnetisation_T": 0.12, "site_moments_μB": {"Mn": 4.12, "Se2": -0.05}, "spin_polarisation_at_fermi_level_percent": 100, "whole_band_gap_of_the_insulating_spin_eV": 1.86, "with_spin_orbit": {"sizes_of_spin_moments_μB": {"Mn": 4.12}, "net_spin_moment_μB_per_formula_unit": 4.01}, "without_it_on_the_same_k_points": {"sizes_of_spin_moments_μB": {"Mn": 4.12}, "net_spin_moment_μB_per_formula_unit": 4.0}, "list_of_orders": [{"order": "parallel spins", "energy_meV_per_magnetic_atom": 0}, {"order": "spins opposed in none of the Mn–Mn pairs at 8.19 Å and all at 8.40 Å", "energy_meV_per_magnetic_atom": 7.7}, {"order": "spins opposed in 1/3 of the Mn–Mn pairs at 8.19 Å and 1/6 at 8.40 Å", "energy_meV_per_magnetic_atom": 24}, {"order": "spins opposed in 2/3 of the Mn–Mn pairs at 8.19 Å and 1/3 at 8.40 Å", "energy_meV_per_magnetic_atom": 42}]}, "structure": {"cell": {"a": 8.191, "c": 20.843}, "sites": [["Na", "3a", 0, 0, 0], ["Na", "9e", 0.5, 0, 0], ["Bi", "9d", 0.5, 0, 0.5], ["Mn", "3b", 0, 0, 0.5], ["Se", "6c", 0, 0, 0.249], ["Se", "18h", 0.1542, 0.8458, 0.5759]], "relaxed_in": "r²SCAN+rVV10", "starting_structure": "a calculated one from the Alexandria database"}, "ground_state": {"method": "r²SCAN+rVV10", "program": "dft", "energy_above_hull_meV_per_atom": 34}, "notes_on_the_results": {"notes": ["By their coarse meshes of k-points, the list's energies can be several meV off.", "This is the lowest state found from seven collinear starts. The list's distances and energies, per Mn, are from rougher runs with fewer k-points, on the structure relaxed from parallel spins. With the full k-points, and relaxed only where that promised a gain, the best other state lies 15.0 meV per Mn higher. The list leaves out further states, from +59 up.", "The Mn ions lie on a symmetry axis and, by a rough count from the net moment, may have their d level partly filled. Uniform strains that split it led to no clearly lower state, but no run started from a Jahn–Teller distortion that alternates from ion to ion. So r²SCAN+rVV10 could have missed a gap that needs such a distortion, or an order of the orbitals or charges.", "The ground state's Fermi level lies about 0.3 eV below a gap of about 1.4 eV, with 1 hole between them for every 16 atoms. It is a half-metal, with its gap in the minority spin."]}}